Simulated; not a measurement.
{"formula": "TiCrRhZn", "space_group": "F-43m", "property": "magnetic moments under pressure", "method": {"name": "r²SCAN, from cells of slightly less and more volume with the shape and atoms relaxed, at 0 K", "program": "dft", "known_error": "In our tests of r²SCAN on three strongly magnetic metals, the net moment's fall with pressure was within 12% of the measured one in two of them, but three times too small in YFe₂, and in 29 crystals whose d ln m/d ln V was 1 or more, another meta-GGA found no magnetic order in half, and typically differed by a factor of two in the rest."}, "notes": ["The remaining notes are on the crystal's structure and ground state.", "r²SCAN puts the magnetic metals Cr, Fe and Co too low in energy beside many of their compounds, so one that has been made can seem unstable, most of all where that element is among its competing phases.", "r²SCAN can give a metal moments that are too large, or that the real one lacks, and can choose the wrong order."], "structure": {"cell": {"a": 6.083}, "sites": [["Ti", "4a", 0, 0, 0], ["Cr", "4c", 0.25, 0.25, 0.25], ["Rh", "4d", 0.75, 0.75, 0.75], ["Zn", "4b", 0.5, 0.5, 0.5]], "relaxed_in": "r²SCAN", "starting_structure": "a calculated one from the Open Quantum Materials Database"}, "values": {"log_moment_slope_with_log_volume": 0.83, "hydrostatic_bulk_modulus_GPa": 164}, "ground_state": {"method": "r²SCAN", "program": "dft", "energy_above_hull_meV_per_atom": 37, "magnetic_order": "ferromagnetic"}, "notes_on_the_results": {"notes": ["With 2% less and more volume (steps of 0.02 in ln V), and the shape and atoms relaxed, in the same magnetic order, the pressure changes by +3.44 and −3.13 GPa, which is a bulk modulus of 164 GPa.", "The integral of the spin density's size, which is 1.07 μB per atom, changes by −1.65% when squeezed and by +1.69% when stretched, so d ln m/d ln V is 0.83. The net moment doesn't change."]}, "run_times": {"this_property": ["r²SCAN relaxation in a fixed cell, 3 runs (4 atoms, 16×16×16 k-mesh, spin-polarised, 1 step): 14 to 16 s each on 16 vCPUs (Intel Xeon), summing to 45 s."]}}